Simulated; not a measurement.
{"molecule": "CoEt(CO)4", "what": "The cross section and rate for the ionisation of tetracarbonyl(ethyl)cobalt by electrons, with its polarisability, in the gas", "formula": "C6H5CoO4", "ligands": {"Et": "ethyl", "CO": "carbonyl"}, "about": "Each species is calculated as one molecule in vacuum, in its lowest form found. Molecules are chosen to fill series, and some have never been made.", "series": ["The ions of Co(CO)4X, in the gas"], "method": {"structure": "The lowest form found of the neutral, a singlet, from starts that the learned potential OrbMol-v2 proposed. It was relaxed in ωB97X-D3(BJ), in PySCF.", "cross_section": "The binary-encounter-Bethe (BEB) model of Kim and Rudd (Phys. Rev. A 50, 3954), a formula with no fitted constant, on the binding and kinetic energies of Hartree–Fock orbitals from PySCF 2.15.1. Those are in def2-TZVP. The level with the largest share (94%) of the orbital that ωB97X-D3(BJ)'s ion lacks is moved to ωB97M-V's vertical ionisation energy, as is any that lies above that, and the others keep Hartree–Fock's energies, which are often too deep. The rates depend strongly on those levels, so they're rougher than the peak. It's the total over all the ions that a collision gives, but leaves out excitation followed by autoionisation. Orbitals of like energies are listed together. Atoms beyond Ne have that basis uncontracted, and SBKJC core potentials, after Huo and Kim (Chem. Phys. Lett. 319, 576). Ionisation from those cores is left out.", "on_G₀W₀'s_levels": "The same sum, on ωB97X-D3(BJ)'s orbitals in that basis, with their binding energies from PySCF's G₀W₀ (density-fitted, by analytic continuation), and with no level moved. Each estimates a band of the photoelectron spectrum, without spin–orbit coupling, though beyond about 20 eV a real band often breaks up into satellites. Levels that DFT puts deeper than 40 eV only keep DFT's energies, and are marked so. A level's make-up is Löwdin's, in the free atoms' orbitals.", "dipole_and_polarisability": "ωB97M-V without its VV10 term, in PySCF, with all electrons in x2c-TZVPPall and diffuse functions. The polarisability is the electronic part alone, from the dipole in small static fields."}, "checks_against_measurements": ["On 1 measured peak cross section of a transition metal's compound, BEB on Hartree–Fock's levels is off by 0.30 Å² (2.0%), but that is too few to judge. BEB on G₀W₀'s levels is off by 9.7%.", "The rates, and the cross sections away from the peak, aren't checked.", "On 23 measured first photoelectron bands of transition metals' compounds (mostly closed shells), G₀W₀ is off by a mean of 0.25 eV (2.6%) and at most 0.7 eV, which passes the limit of 5% that was set beforehand. Their deeper levels aren't checked.", "On 16 measured polarisabilities (of hydrides, halides, three metallocenes and OsO4), ωB97M-V is off by a mean of 0.31 Å³ (3.6%), which passes the limit of 6% that was set beforehand, as do its trends. It had no case like this one, so this counts as unchecked."], "doubts": ["Some of these results are doubtful; see the notes after them."], "vertical_ionisation_energy_eV": {"ωB97M-V": 8.14, "PBE0-D3(BJ)": 8.27, "r²SCAN-D4": 8.59, "B2GP-PLYP-D3(BJ)": 9.65}, "Hartree–Fock_orbitals_[binding_eV,kinetic_eV,electrons]": [[9.4, 46.1, 2], [10.6, 138.5, 2, "moved to the ionisation energy"], [10.8, 139.2, 2], [12.6, 44.7, 2], [13.1, 56.4, 2], [14.5, 102.9, 2], [14.6, 159.1, 2], [15.0, 95.7, 2], [15.6, 48.1, 2], [17.1, 58.7, 2], [17.6, 55.5, 10], [17.9, 69.0, 2], [18.0, 59.4, 4], [18.6, 57.9, 4], [19.8, 50.5, 2], [21.7, 46.0, 2], [22.1, 70.7, 4], [22.5, 62.3, 2], [23.4, 57.0, 2], [27.0, 34.0, 2], [41.5, 77.8, 8], [81.0, 115.0, 6], [124.2, 60.6, 2], [307.8, 436.1, 10], [310.6, 436.2, 2], [562.5, 794.4, 8]], "BEB_cross_section_Å²": {"10 eV": 0.204, "12 eV": 0.64, "15 eV": 1.54, "20 eV": 3.94, "30 eV": 9.43, "50 eV": 15.2, "70 eV": 17.3, "100 eV": 17.9, "200 eV": 15.8, "500 eV": 10.1, "1000 eV": 6.39}, "its_peak": {"eV": 99, "Å²": 18.0}, "BEB_rate_coefficient_for_Maxwellian_electrons_m³_per_s": {"kT = 2 eV": {"value": 3.4e-16, "with_the_methods'_highest_and_lowest_ionisation_energies": [2.3e-16, 3.4e-16]}, "kT = 3 eV": {"value": 2.5e-15, "with_the_methods'_highest_and_lowest_ionisation_energies": [2e-15, 2.5e-15]}, "kT = 5 eV": {"value": 1.6e-14, "with_the_methods'_highest_and_lowest_ionisation_energies": [1.4e-14, 1.6e-14]}, "kT = 10 eV": {"value": 9.5e-14, "with_the_methods'_highest_and_lowest_ionisation_energies": [9e-14, 9.5e-14]}}, "on_G₀W₀'s_levels": {"G₀W₀_levels_[binding_eV,kinetic_eV,electrons,make-up]": [[8.4, 139.7, 4, "57% Co 3d"], [9.6, 67.4, 2, "55% C 2p, 21% Co 3d"], [9.6, 168.1, 4, "76% Co 3d"], [12.4, 47.4, 2, "44% C 2p, 39% H 1s"], [12.8, 44.4, 2, "66% C 2p"], [14.1, 36.4, 2, "56% C 2p, 25% H 1s"], [14.5, 44.8, 2, "47% C 2p, 20% H 1s"], [15.0, 76.1, 2, "27% O 2p, 25% C 2s"], [15.2, 65.0, 4, "36% O 2p, 27% C 2p"], [16.0, 55.8, 10, "60% O 2p, 31% C 2p"], [16.3, 47.9, 2, "47% O 2p, 39% C 2p"], [16.5, 54.1, 4, "57% O 2p, 35% C 2p"], [17.0, 55.9, 2, "47% O 2p, 23% C 2p"], [19.0, 70.8, 6, "51% O 2p, 20% C 2s"], [19.6, 50.1, 2, "32% C 2s, 22% O 2p"], [20.2, 42.5, 2, "35% C 2s, 22% C 2p"], [23.9, 35.2, 2, "60% C 2s, 29% H 1s"], [35.1, 78.9, 8, "57% O 2s"], [69.4, 114.6, 6, "99% Co 3p", "DFT's"], [107.4, 60.3, 2, "95% Co 3s", "DFT's"], [282.1, 435.4, 12, "99% C 1s", "DFT's"], [525.5, 793.7, 8, "100% O 1s", "DFT's"]], "BEB_cross_section_Å²": {"10 eV": 0.276, "12 eV": 0.892, "15 eV": 2.1, "20 eV": 5.8, "30 eV": 12.5, "50 eV": 18.9, "70 eV": 21.0, "100 eV": 21.6, "200 eV": 18.7, "500 eV": 11.9, "1000 eV": 7.44}, "its_peak": {"eV": 94, "Å²": 21.6}, "BEB_rate_coefficient_for_Maxwellian_electrons_m³_per_s": {"kT = 2 eV": 4.8e-16, "kT = 3 eV": 3.5e-15, "kT = 5 eV": 2.2e-14, "kT = 10 eV": 1.3e-13}, "agreement": "Its first level, at 8.32 eV, is 2% above ωB97M-V's vertical ionisation energy without its spin–orbit shift. Its peak is 20% above that on Hartree–Fock's levels, and its rate at kT = 3 eV is 41% above theirs."}, "in_ωB97M-V": {"dipole_moment_D": 0.18, "mean_polarisability_Å³": 17.0}, "atoms_in_ωB97X-D3(BJ)_Å": "Co 0.000 0.000 0.000; C 1.090 1.117 -2.630; C 0.437 -0.113 -2.005; H 0.456 2.014 -2.553; H 1.280 0.946 -3.704; H 2.058 1.361 -2.166; H 1.090 -0.990 -2.143; H -0.505 -0.339 -2.527; C -0.386 0.098 1.766; O -0.628 0.162 2.875; C -0.627 -1.680 -0.237; O -1.004 -2.733 -0.455; C 1.781 0.206 0.201; O 2.913 0.313 0.281; C -1.069 1.369 -0.486; O -1.745 2.215 -0.843", "notes_on_the_results": {"doubts": ["The double hybrid lies 1.06 eV outside the other functionals' range for the vertical ionisation energy. Either side may be wrong, as where one determinant describes a species badly.", "In the reference determinant of B2GP-PLYP-D3(BJ), CoEt(CO)4⁺ at the neutral's structure is a mixture of spins (⟨S²⟩ is 1.07, against 0.75 for a pure doublet), which makes B2GP-PLYP-D3(BJ) less sure."]}, "run_times": ["ωB97X-D3(BJ) relaxations of a neutral species, with its vibrations, and its single points in four functionals and with spin–orbit coupling, and its ions at that structure, its Hartree–Fock orbitals and its dipole in small fields, in PySCF (16 atoms): 1,774 s on 8 vCPUs (AMD EPYC).", "ωB97X-D3(BJ) single points of a neutral and its cation, with the neutral's Hartree–Fock orbitals and G0W0 levels, in PySCF (16 atoms): 366 s on 8 vCPUs (AMD EPYC)."]}